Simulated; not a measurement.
{"material": "Na on InAs(001)", "family": "semiconductors under one contact", "design": {"semiconductor": "InAs", "face": "(001)", "contact": "Na"}, "name": "Na on InAs(001)", "semiconductor": "InAs", "semiconductor_face": "(001)", "contact": "Na", "contact_structure": "bcc", "contact_space_group": "Im-3m", "spin": "none, so any magnetic order is left out", "terminating_element": null, "segregated_element": null, "method": "Periodic cells of alternating semiconductor and contact, each with two interfaces and its own orientation of the contact, which takes the strain. The learned potential PET-MAD chose each cell's endings and arrangement. Our DFT code then relaxed all but the semiconductor's middle in r²SCAN (PAW, 480 eV). A barrier joins r²SCAN's Fermi level to the bulk's HSE06 band edges through the electrostatic potential in that middle, with spin–orbit coupling in the valence edge. It and the interface energy are means of the cell's two interfaces. The interface energy is against the bulk semiconductor and the strained contact, whose strain energy is the learned potential's, at the chemical potentials given, which are in the middle of any range that is left free, and against the pure element for any added atoms. That with no reservoir has each cell at the potentials that favour it least, of those that the two crystals allow. A relaxation has settled once its forces are under 0.12 eV/Å and the next step promises under 0.03 eV, or once they are under 0.35 eV/Å and two steps have gained under 0.03 eV.", "check_against_measurements": {"summary": "The calculated electron barriers were compared with 84 published values, for cleanly laid metals and a few silicides on 16 semiconductors, and their difference between two semiconductors under one contact was 0.42 eV off (root mean square), or 0.38 eV without two partly finished cases. Diamond, SiC, GaN and ZnO were then set aside, as their barriers had been 0.6 to 1.2 eV off in separate checks of changing the contact, and on the other eleven it was 0.30 eV off, against 0.58 eV for predicting none, with barriers that were 0.16 eV too low on average, and nearly 0.4 eV on ZnS, ZnTe and CdTe. The difference between two contacts on one III–V crystal was worse than predicting none, and so was that between two nitrides or other such compounds on Si or Ge. On Ge, counting a later comparison, six of the seven contacts that were calculated under 0.35 eV measure 0.49 to 0.60. The ordered alloys, InAs, GaSb, AlSb, AlP, BP, BAs, BeTe, CdSe, the polar faces of CdS, compound contacts on any of these but Si and Ge, hole barriers, interface energies and the effect of changing the face are unchecked.", "properties": {"electron barrier": {"bar": "missed, with an error in a change of 0.42 eV, against a bar of 0.40 and 1.50 for predicting no change, once two partly finished cases are counted", "least_change_taken_as_resolved": "0.45 eV"}}, "failed": {"a barrier's change between two contacts on one III–V crystal": "an error in a change of 0.22 eV, against a bar of 0.40 and 0.17 for predicting no change", "a barrier's change between two nitrides or other such compounds on Si or Ge": "an error in a change of 0.36 eV, against a bar of 0.40 and 0.26 for predicting no change"}}, "notes": ["arsenic's chemical potential is against its layers as r²SCAN relaxed them, which lie much further apart than in grey arsenic", "every interface is clean and at 0 K; the search lets the outer 3 to 4 Å of each crystal mix, which for a reactive metal can take up most or all of the contact, as that may be only 11 Å thick", "the search is short and can miss the lowest arrangement, and the barriers have no image lowering or band bending", "the k-mesh is shifted to leave out the zone's centre, so states at a band's very edge aren't sampled; a negative barrier means that the Fermi level lies in the band, and its size is rough", "VASP supplied the band edges' small steps from the k-mesh to the true extrema, and the spin–orbit shift"], "caution": "Some of these results are doubtful; see the notes after them.", "electron_barrier_eV": -0.88, "hole_barrier_eV": 1.13, "hse06_band_gap_eV": 0.25, "interface_energy_J_per_m2": -0.74, "interface_energy_with_no_reservoir_J_per_m2": -0.51, "values_are": "means over the cells", "cells_without_a_result": 0, "barrier_standard_error_eV": 0.11, "barrier_standard_error_is": "from the difference between a cell's two interfaces", "chemical_potentials_against_the_elements_eV": {"In": -0.39, "As": -0.39, "Na": 0.0}, "cells": [{"contact_face": "(100)", "contact_strains_percent": [2.3, 2.3], "area_angstrom2": 37.3, "formula": "As16In14Na17", "electron_barrier_eV": -0.96, "hole_barrier_eV": 1.21, "interface_energy_J_per_m2": -0.8, "rough_electron_barriers_at_the_semiconductors_upper_and_lower_faces_from_the_field_in_its_middle_eV": [-0.64, -1.28], "depth_of_the_deepest_atom_whose_bonding_differs_from_the_bulks_angstrom": 4.5, "k_mesh": [4, 4, 1], "largest_force_eV_per_angstrom": 0.054, "relaxation_settled": true, "thickest_mixed_layer_angstrom": 4.9, "contact_atoms": 17, "contact_atoms_over_3.6_angstrom_from_the_semiconductors": 2, "structure_from_the_learned_potential": {"lattice_angstrom": [[4.319, 4.319, 0.0], [-4.319, 4.319, 0.0], [2.26, -1.574, 35.091]], "species": ["Na", "Na", "Na", "Na", "As", "As", "Na", "Na", "In", "In", "As", "As", "In", "In", "As", "As", "In", "In", "As", "As", "In", "In", "As", "As", "In", "In", "As", "As", "In", "In", "As", "As", "In", "In", "Na", "Na", "As", "Na", "Na", "Na", "As", "Na", "Na", "Na", "Na", "Na", "Na"], "cartesian_positions_angstrom": [[-2.195, 4.462, -13.498], [2.144, 4.142, -13.597], [-0.056, 2.153, -11.377], [0.048, 6.466, -11.378], [2.165, 4.304, -10.449], [-2.155, 4.309, -10.439], [2.161, 2.148, -8.734], [-2.158, 2.147, -8.722], [0.001, -0.012, -8.707], [0.006, 4.307, -8.706], [0.002, 2.15, -6.986], [-0.001, 6.469, -6.986], [-2.16, 2.16, -5.344], [2.16, 2.16, -5.344], [-2.16, 4.319, -3.818], [2.16, 4.319, -3.818], [4.319, 4.319, -2.29], [0.0, 4.319, -2.29], [0.0, 2.16, -0.764], [0.0, 6.478, -0.764], [-2.16, 2.16, 0.764], [2.16, 2.16, 0.764], [-2.16, 4.319, 2.29], [2.16, 4.319, 2.29], [4.319, 4.319, 3.818], [0.0, 4.319, 3.818], [0.0, 2.16, 5.344], [0.0, 6.478, 5.344], [2.174, 6.483, 6.852], [-2.175, 6.487, 6.852], [-2.146, 4.324, 8.478], [2.147, 4.323, 8.485], [0.006, 7.851, 10.014], [0.001, 4.838, 10.207], [1.557, 2.059, 10.304], [-1.54, 2.062, 10.304], [0.009, 0.741, 12.473], [-1.538, 3.772, 12.848], [1.544, 3.762, 12.83], [0.018, 6.591, 13.25], [0.016, 4.446, 15.265], [1.626, 1.411, 15.233], [-1.57, 1.363, 15.202], [0.053, 3.192, 17.807], [0.074, -1.89, 17.246], [1.967, 0.621, 19.534], [-1.82, 0.596, 19.535]]}, "structure_relaxed_in_r2scan": {"lattice_angstrom": [[4.319, 4.319, 0.0], [-4.319, 4.319, 0.0], [2.243, -1.56, 35.04]], "species": ["Na", "Na", "Na", "Na", "As", "As", "Na", "Na", "In", "In", "As", "As", "In", "In", "As", "As", "In", "In", "As", "As", "In", "In", "As", "As", "In", "In", "As", "As", "In", "In", "As", "As", "In", "In", "Na", "Na", "As", "Na", "Na", "Na", "As", "Na", "Na", "Na", "Na", "Na", "Na"], "cartesian_positions_angstrom": [[-2.181, 4.503, -13.47], [2.156, 4.099, -13.554], [-0.076, 2.156, -11.487], [0.065, 6.469, -11.487], [2.159, 4.309, -10.469], [-2.159, 4.311, -10.446], [2.16, 2.156, -8.749], [-2.16, 2.146, -8.735], [0.001, -0.008, -8.731], [0.001, 4.311, -8.73], [0.001, 2.154, -6.959], [-0.001, 6.473, -6.958], [-2.16, 2.16, -5.344], [2.16, 2.16, -5.344], [-2.16, 4.319, -3.818], [2.16, 4.319, -3.818], [4.319, 4.319, -2.29], [0.0, 4.319, -2.29], [0.0, 2.16, -0.764], [0.0, 6.478, -0.764], [-2.16, 2.16, 0.764], [2.16, 2.16, 0.764], [-2.16, 4.319, 2.29], [2.16, 4.319, 2.29], [4.319, 4.319, 3.818], [0.0, 4.319, 3.818], [0.0, 2.16, 5.344], [0.0, 6.478, 5.344], [2.176, 6.47, 6.868], [-2.176, 6.471, 6.868], [-2.138, 4.31, 8.459], [2.137, 4.311, 8.46], [-0.001, 7.852, 9.992], [-0.001, 4.865, 10.182], [1.538, 2.051, 10.309], [-1.538, 2.054, 10.315], [0.003, 0.707, 12.432], [-1.536, 3.767, 12.878], [1.543, 3.749, 12.866], [0.015, 6.577, 13.246], [0.022, 4.487, 15.227], [1.635, 1.345, 15.406], [-1.573, 1.311, 15.359], [0.037, 3.221, 17.798], [0.059, -1.861, 17.3], [1.925, 0.64, 19.524], [-1.788, 0.613, 19.508]]}}, {"contact_face": "(110)", "contact_strains_percent": [2.3, -3.6], "area_angstrom2": 74.6, "formula": "As36In30Na32", "electron_barrier_eV": -0.92, "hole_barrier_eV": 1.17, "interface_energy_J_per_m2": -0.81, "k_mesh": [4, 2, 1], "largest_force_eV_per_angstrom": 0.061, "relaxation_settled": true, "thickest_mixed_layer_angstrom": 2.8, "contact_atoms": 32, "contact_atoms_over_3.6_angstrom_from_the_semiconductors": 8, "structure_from_the_learned_potential": {"lattice_angstrom": [[4.319, 4.319, 0.0], [-8.638, 8.638, 0.0], [-1.434, 1.545, 36.546]], "species": ["As", "As", "Na", "Na", "As", "As", "Na", "Na", "In", "In", "Na", "In", "Na", "Na", "As", "As", "As", "As", "In", "In", "In", "In", "As", "As", "As", "As", "In", "In", "In", "In", "As", "As", "As", "As", "In", "In", "In", "In", "As", "As", "As", "As", "In", "In", "In", "In", "As", "As", "As", "As", "In", "In", "In", "In", "As", "As", "As", "As", "In", "In", "In", "In", "As", "As", "As", "As", "Na", "Na", "In", "Na", "In", "In", "Na", "Na", "As", "As", "Na", "Na", "As", "As", "Na", "Na", "Na", "Na", "Na", "Na", "Na", "Na", "Na", "Na", "Na", "Na", "Na", "Na", "Na", "Na", "Na", "Na"], "cartesian_positions_angstrom": [[-0.44, 2.053, -13.743], [-3.866, 10.884, -13.717], [-2.232, 8.547, -13.697], [-2.111, 4.386, -13.727], [-0.165, 6.4, -13.244], [-4.157, 6.53, -13.217], [-6.46, 9.142, -13.263], [2.141, 3.781, -13.296], [2.013, 6.349, -11.735], [-6.324, 6.577, -11.705], [-4.318, 4.298, -11.583], [-2.157, 6.46, -11.394], [0.471, 2.19, -10.818], [-4.795, 10.763, -10.819], [2.205, 4.329, -10.058], [-6.527, 8.613, -10.052], [-2.087, 4.211, -9.973], [-2.226, 8.714, -9.967], [0.121, 4.383, -8.399], [-4.316, 4.314, -8.393], [-4.44, 8.565, -8.396], [-0.002, -0.003, -8.376], [0.016, 2.181, -6.906], [-0.008, 6.495, -6.878], [-4.309, 6.451, -6.877], [-4.334, 10.768, -6.906], [-6.478, 6.478, -5.344], [2.16, 2.16, -5.344], [-2.16, 2.16, -5.344], [-2.16, 6.478, -5.344], [-6.478, 8.638, -3.818], [2.16, 4.319, -3.818], [-2.16, 4.319, -3.818], [-2.16, 8.638, -3.818], [-4.319, 4.319, -2.29], [-4.319, 8.638, -2.29], [4.319, 4.319, -2.29], [0.0, 4.319, -2.29], [-4.319, 6.478, -0.764], [-4.319, 10.797, -0.764], [0.0, 2.16, -0.764], [0.0, 6.478, -0.764], [-2.16, 2.16, 0.764], [-2.16, 6.478, 0.764], [-6.478, 6.478, 0.764], [2.16, 2.16, 0.764], [-2.16, 4.319, 2.29], [-2.16, 8.638, 2.29], [-6.478, 8.638, 2.29], [2.16, 4.319, 2.29], [4.319, 4.319, 3.818], [0.0, 4.319, 3.818], [0.0, 8.638, 3.818], [-4.319, 8.638, 3.818], [0.0, 2.16, 5.344], [0.0, 6.478, 5.344], [-4.319, 6.478, 5.344], [-4.319, 10.797, 5.344], [-6.442, 6.605, 6.849], [2.16, 2.164, 6.844], [2.122, 6.366, 6.846], [-2.161, 6.486, 6.834], [-2.073, 4.257, 8.418], [-2.265, 8.712, 8.423], [2.157, 4.28, 8.508], [-6.475, 8.686, 8.52], [-0.031, 1.69, 9.296], [-4.286, 11.272, 9.296], [-0.013, 8.643, 9.84], [-2.176, 6.483, 10.03], [0.11, 4.485, 10.152], [-4.441, 8.487, 10.185], [-7.008, 8.623, 11.753], [2.674, 4.34, 11.73], [-4.392, 6.312, 11.694], [0.056, 6.647, 11.669], [-2.084, 8.686, 12.179], [-2.242, 4.244, 12.138], [0.103, 2.63, 12.175], [-4.419, 10.346, 12.201], [-4.322, 4.437, 14.678], [-4.328, 7.944, 14.082], [-7.45, 6.831, 14.706], [2.148, 2.184, 14.192], [-1.201, 1.814, 14.63], [-0.065, 5.083, 14.079], [-5.718, 5.829, 17.932], [-5.075, 9.371, 17.416], [0.087, 0.133, 17.556], [0.796, 3.731, 17.45], [-2.923, 2.898, 17.599], [-2.157, 6.574, 17.064], [-7.163, 7.961, 20.919], [2.532, 2.493, 20.375], [-1.408, 1.528, 20.816], [-1.095, 4.892, 20.302], [-4.291, 3.695, 20.923], [-3.494, 8.007, 20.333]]}, "structure_relaxed_in_r2scan": {"lattice_angstrom": [[4.319, 4.319, 0.0], [-8.638, 8.638, 0.0], [-1.453, 1.553, 36.613]], "species": ["As", "As", "Na", "Na", "As", "As", "Na", "Na", "In", "In", "Na", "In", "Na", "Na", "As", "As", "As", "As", "In", "In", "In", "In", "As", "As", "As", "As", "In", "In", "In", "In", "As", "As", "As", "As", "In", "In", "In", "In", "As", "As", "As", "As", "In", "In", "In", "In", "As", "As", "As", "As", "In", "In", "In", "In", "As", "As", "As", "As", "In", "In", "In", "In", "As", "As", "As", "As", "Na", "Na", "In", "Na", "In", "In", "Na", "Na", "As", "As", "Na", "Na", "As", "As", "Na", "Na", "Na", "Na", "Na", "Na", "Na", "Na", "Na", "Na", "Na", "Na", "Na", "Na", "Na", "Na", "Na", "Na"], "cartesian_positions_angstrom": [[-0.434, 2.061, -13.716], [-3.867, 10.882, -13.692], [-2.225, 8.515, -13.836], [-2.117, 4.418, -13.845], [-0.156, 6.391, -13.206], [-4.175, 6.547, -13.176], [-6.436, 9.127, -13.354], [2.134, 3.792, -13.396], [2.033, 6.36, -11.758], [-6.349, 6.562, -11.72], [-4.318, 4.3, -11.597], [-2.158, 6.464, -11.404], [0.503, 2.201, -10.878], [-4.828, 10.754, -10.871], [2.209, 4.335, -10.026], [-6.53, 8.615, -10.022], [-2.092, 4.219, -9.935], [-2.222, 8.709, -9.925], [0.115, 4.392, -8.406], [-4.314, 4.314, -8.393], [-4.436, 8.559, -8.403], [-0.001, -0.0, -8.373], [0.013, 2.191, -6.878], [-0.007, 6.497, -6.848], [-4.312, 6.453, -6.848], [-4.332, 10.764, -6.879], [-6.478, 6.478, -5.344], [2.16, 2.16, -5.344], [-2.16, 2.16, -5.344], [-2.16, 6.478, -5.344], [-6.478, 8.638, -3.818], [2.16, 4.319, -3.818], [-2.16, 4.319, -3.818], [-2.16, 8.638, -3.818], [-4.319, 4.319, -2.29], [-4.319, 8.638, -2.29], [4.319, 4.319, -2.29], [0.0, 4.319, -2.29], [-4.319, 6.478, -0.764], [-4.319, 10.797, -0.764], [0.0, 2.16, -0.764], [0.0, 6.478, -0.764], [-2.16, 2.16, 0.764], [-2.16, 6.478, 0.764], [-6.478, 6.478, 0.764], [2.16, 2.16, 0.764], [-2.16, 4.319, 2.29], [-2.16, 8.638, 2.29], [-6.478, 8.638, 2.29], [2.16, 4.319, 2.29], [4.319, 4.319, 3.818], [0.0, 4.319, 3.818], [0.0, 8.638, 3.818], [-4.319, 8.638, 3.818], [0.0, 2.16, 5.344], [0.0, 6.478, 5.344], [-4.319, 6.478, 5.344], [-4.319, 10.797, 5.344], [-6.44, 6.595, 6.873], [2.16, 2.158, 6.865], [2.12, 6.364, 6.87], [-2.16, 6.484, 6.857], [-2.079, 4.258, 8.39], [-2.261, 8.705, 8.399], [2.151, 4.272, 8.494], [-6.47, 8.683, 8.502], [-0.04, 1.654, 9.35], [-4.278, 11.299, 9.356], [-0.011, 8.64, 9.858], [-2.173, 6.479, 10.057], [0.092, 4.456, 10.177], [-4.432, 8.505, 10.216], [-7.0, 8.615, 11.847], [2.656, 4.359, 11.815], [-4.4, 6.318, 11.667], [0.073, 6.628, 11.633], [-2.057, 8.678, 12.297], [-2.271, 4.249, 12.278], [0.095, 2.615, 12.148], [-4.412, 10.36, 12.171], [-4.34, 4.458, 14.939], [-4.348, 7.939, 14.167], [-7.486, 6.803, 14.805], [2.153, 2.202, 14.242], [-1.146, 1.864, 14.738], [-0.04, 5.115, 14.177], [-5.744, 5.831, 17.973], [-5.109, 9.395, 17.376], [0.064, 0.133, 17.593], [0.799, 3.711, 17.445], [-2.904, 2.872, 17.674], [-2.156, 6.542, 17.047], [-7.132, 7.984, 20.874], [2.577, 2.558, 20.317], [-1.406, 1.537, 20.815], [-1.13, 4.851, 20.235], [-4.312, 3.679, 20.89], [-3.478, 7.986, 20.086]]}}, {"contact_face": "(100)", "contact_strains_percent": [2.3, 2.3], "area_angstrom2": 93.3, "formula": "As47In39Na36", "electron_barrier_eV": -0.76, "hole_barrier_eV": 1.01, "interface_energy_J_per_m2": -0.6, "rough_electron_barriers_at_the_semiconductors_upper_and_lower_faces_from_the_field_in_its_middle_eV": [-0.65, -0.88], "k_mesh": [4, 4, 1], "largest_force_eV_per_angstrom": 0.046, "relaxation_settled": true, "thickest_mixed_layer_angstrom": 3.7, "contact_atoms": 36, "contact_atoms_over_3.6_angstrom_from_the_semiconductors": 10, "structure_from_the_learned_potential": {"lattice_angstrom": [[4.319, 8.638, 0.0], [-8.638, 4.319, 0.0], [2.168, -0.425, 38.093]], "species": ["Na", "Na", "Na", "Na", "As", "As", "Na", "Na", "Na", "Na", "Na", "As", "As", "As", "As", "As", "In", "In", "In", "Na", "In", "In", "As", "As", "As", "As", "As", "In", "In", "In", "In", "In", "As", "As", "As", "As", "As", "In", "In", "In", "In", "In", "As", "As", "As", "As", "As", "In", "In", "In", "In", "In", "As", "As", "As", "As", "As", "In", "In", "In", "In", "In", "As", "As", "As", "As", "As", "In", "In", "In", "In", "In", "As", "As", "As", "As", "As", "In", "In", "In", "In", "In", "As", "As", "As", "As", "As", "Na", "In", "In", "In", "In", "Na", "Na", "As", "As", "As", "As", "Na", "Na", "Na", "Na", "As", "Na", "Na", "Na", "Na", "Na", "Na", "Na", "Na", "Na", "Na", "Na", "Na", "Na", "Na", "Na", "Na", "Na", "Na", "Na"], "cartesian_positions_angstrom": [[-2.931, 6.5, -16.121], [-0.243, 3.316, -16.106], [3.028, 6.296, -16.11], [0.186, 9.202, -15.953], [0.114, 6.293, -15.294], [-4.419, 4.257, -14.619], [-7.263, 4.309, -14.495], [-6.413, 8.564, -13.927], [-1.757, 4.535, -13.845], [-2.292, 8.653, -13.793], [2.393, 8.636, -13.711], [-4.36, 10.675, -13.317], [-0.021, 10.779, -13.303], [-4.348, 6.388, -13.285], [-0.027, 2.225, -13.231], [0.018, 6.97, -12.869], [-2.23, 10.866, -11.635], [-6.488, 6.351, -11.574], [-2.234, 2.169, -11.534], [0.041, 4.448, -11.523], [2.397, 6.47, -11.432], [-2.363, 6.501, -11.406], [-2.186, 8.713, -10.022], [-6.487, 4.276, -9.992], [2.174, 8.66, -9.986], [-6.385, 8.554, -9.946], [-2.207, 4.297, -9.906], [-0.011, 8.626, -8.465], [-0.003, 0.013, -8.422], [-4.384, 4.29, -8.362], [-4.251, 8.648, -8.358], [0.047, 4.31, -8.335], [-0.003, 10.756, -6.897], [-4.316, 6.468, -6.889], [-4.322, 10.82, -6.89], [0.006, 2.141, -6.879], [0.0, 6.497, -6.902], [2.16, 6.478, -5.344], [-2.16, 2.16, -5.344], [-2.16, 6.478, -5.344], [-2.16, 10.797, -5.344], [-6.478, 6.478, -5.344], [2.16, 8.638, -3.818], [-2.16, 4.319, -3.818], [-2.16, 8.638, -3.818], [-6.478, 4.319, -3.818], [2.16, 4.319, -3.818], [-4.319, 8.638, -2.29], [0.0, 0.0, -2.29], [0.0, 4.319, -2.29], [0.0, 8.638, -2.29], [-4.319, 4.319, -2.29], [-4.319, 10.797, -0.764], [0.0, 2.16, -0.764], [0.0, 6.478, -0.764], [-4.319, 2.16, -0.764], [-4.319, 6.478, -0.764], [-2.16, 6.478, 0.764], [-2.16, 10.797, 0.764], [-6.478, 6.478, 0.764], [2.16, 6.478, 0.764], [-2.16, 2.16, 0.764], [-2.16, 8.638, 2.29], [-6.478, 4.319, 2.29], [2.16, 4.319, 2.29], [2.16, 8.638, 2.29], [-2.16, 4.319, 2.29], [0.0, 4.319, 3.818], [0.0, 8.638, 3.818], [-4.319, 4.319, 3.818], [-4.319, 8.638, 3.818], [4.319, 8.638, 3.818], [0.0, 6.478, 5.344], [-4.319, 2.16, 5.344], [-4.319, 6.478, 5.344], [-4.319, 10.797, 5.344], [0.0, 2.16, 5.344], [-6.494, 6.479, 6.834], [2.141, 6.438, 6.821], [-2.143, 2.213, 6.826], [-2.165, 6.584, 6.877], [-2.141, 10.702, 6.842], [2.17, 8.693, 8.344], [-6.354, 8.62, 8.38], [-2.165, 8.655, 8.557], [-6.666, 4.247, 8.506], [-2.14, 4.348, 8.515], [-4.331, 10.299, 9.396], [-4.402, 3.594, 9.678], [0.097, 8.675, 9.956], [0.221, 4.433, 9.924], [-0.32, 0.348, 10.164], [-5.721, 6.51, 10.125], [-2.393, 6.601, 10.396], [0.729, 6.601, 11.626], [-0.214, 10.675, 11.79], [0.245, 2.391, 11.727], [3.289, 7.001, 12.026], [-2.226, 3.874, 11.942], [-6.585, 4.166, 12.098], [-6.032, 8.579, 12.099], [-2.872, 9.294, 12.391], [-4.046, 6.391, 12.722], [2.254, 9.475, 13.043], [-1.224, 6.422, 13.822], [-6.861, 6.608, 14.265], [-4.302, 3.924, 14.281], [-3.875, 7.282, 15.571], [2.153, 6.298, 14.97], [-0.568, 9.47, 15.889], [-7.753, 3.665, 15.76], [-1.27, 3.222, 16.144], [-0.817, 6.338, 17.804], [-3.631, 9.825, 18.047], [2.407, 8.922, 17.933], [-4.467, 3.971, 17.814], [-6.866, 7.392, 17.879], [2.11, 5.979, 19.948], [-0.568, 9.489, 19.887], [-7.459, 4.41, 19.777], [-1.702, 3.241, 20.362], [-3.797, 6.83, 19.877]]}, "structure_relaxed_in_r2scan": {"lattice_angstrom": [[4.319, 8.638, 0.0], [-8.638, 4.319, 0.0], [2.216, -0.447, 37.951]], "species": ["Na", "Na", "Na", "Na", "As", "As", "Na", "Na", "Na", "Na", "Na", "As", "As", "As", "As", "As", "In", "In", "In", "Na", "In", "In", "As", "As", "As", "As", "As", "In", "In", "In", "In", "In", "As", "As", "As", "As", "As", "In", "In", "In", "In", "In", "As", "As", "As", "As", "As", "In", "In", "In", "In", "In", "As", "As", "As", "As", "As", "In", "In", "In", "In", "In", "As", "As", "As", "As", "As", "In", "In", "In", "In", "In", "As", "As", "As", "As", "As", "In", "In", "In", "In", "In", "As", "As", "As", "As", "As", "Na", "In", "In", "In", "In", "Na", "Na", "As", "As", "As", "As", "Na", "Na", "Na", "Na", "As", "Na", "Na", "Na", "Na", "Na", "Na", "Na", "Na", "Na", "Na", "Na", "Na", "Na", "Na", "Na", "Na", "Na", "Na", "Na"], "cartesian_positions_angstrom": [[-2.93, 6.498, -16.229], [-0.193, 3.282, -16.239], [3.046, 6.342, -16.247], [0.157, 9.255, -16.095], [0.178, 6.34, -15.239], [-4.435, 4.265, -14.577], [-7.32, 4.311, -14.716], [-6.374, 8.55, -14.03], [-1.709, 4.545, -13.921], [-2.31, 8.657, -13.885], [2.354, 8.625, -13.834], [-4.367, 10.688, -13.303], [-0.024, 10.793, -13.265], [-4.335, 6.388, -13.248], [-0.021, 2.199, -13.224], [0.009, 7.009, -12.823], [-2.245, 10.882, -11.655], [-6.49, 6.335, -11.588], [-2.213, 2.157, -11.552], [0.056, 4.444, -11.56], [2.391, 6.488, -11.444], [-2.346, 6.496, -11.404], [-2.19, 8.722, -10.005], [-6.489, 4.275, -9.959], [2.176, 8.667, -9.954], [-6.388, 8.558, -9.932], [-2.194, 4.285, -9.883], [-0.021, 8.626, -8.472], [-0.002, 0.019, -8.418], [-4.372, 4.288, -8.372], [-4.256, 8.647, -8.368], [0.051, 4.314, -8.351], [-0.005, 10.757, -6.88], [-4.317, 6.467, -6.873], [-4.322, 10.819, -6.872], [0.006, 2.15, -6.86], [-0.0, 6.5, -6.884], [2.16, 6.478, -5.344], [-2.16, 2.16, -5.344], [-2.16, 6.478, -5.344], [-2.16, 10.797, -5.344], [-6.478, 6.478, -5.344], [2.16, 8.638, -3.818], [-2.16, 4.319, -3.818], [-2.16, 8.638, -3.818], [-6.478, 4.319, -3.818], [2.16, 4.319, -3.818], [-4.319, 8.638, -2.29], [0.0, 0.0, -2.29], [0.0, 4.319, -2.29], [0.0, 8.638, -2.29], [-4.319, 4.319, -2.29], [-4.319, 10.797, -0.764], [0.0, 2.16, -0.764], [0.0, 6.478, -0.764], [-4.319, 2.16, -0.764], [-4.319, 6.478, -0.764], [-2.16, 6.478, 0.764], [-2.16, 10.797, 0.764], [-6.478, 6.478, 0.764], [2.16, 6.478, 0.764], [-2.16, 2.16, 0.764], [-2.16, 8.638, 2.29], [-6.478, 4.319, 2.29], [2.16, 4.319, 2.29], [2.16, 8.638, 2.29], [-2.16, 4.319, 2.29], [0.0, 4.319, 3.818], [0.0, 8.638, 3.818], [-4.319, 4.319, 3.818], [-4.319, 8.638, 3.818], [4.319, 8.638, 3.818], [0.0, 6.478, 5.344], [-4.319, 2.16, 5.344], [-4.319, 6.478, 5.344], [-4.319, 10.797, 5.344], [0.0, 2.16, 5.344], [-6.485, 6.497, 6.898], [2.15, 6.448, 6.879], [-2.144, 2.114, 6.879], [-2.169, 6.59, 6.879], [-2.144, 10.727, 6.876], [2.233, 8.621, 8.456], [-6.357, 8.655, 8.438], [-2.137, 8.657, 8.512], [-6.662, 4.271, 8.512], [-2.188, 4.336, 8.374], [-4.234, 10.264, 9.593], [-4.379, 3.576, 9.645], [0.092, 8.554, 10.021], [0.065, 4.427, 9.843], [-0.244, 0.244, 10.373], [-5.859, 6.567, 10.3], [-2.604, 6.646, 10.449], [0.063, 6.43, 11.573], [-0.062, 10.648, 11.708], [0.188, 2.465, 11.626], [4.102, 7.156, 12.468], [-2.196, 4.001, 12.001], [-6.342, 4.154, 12.141], [-6.144, 9.092, 12.004], [-2.642, 9.28, 12.556], [-4.266, 6.397, 12.819], [2.271, 9.382, 12.984], [-1.462, 6.378, 13.966], [-6.975, 6.689, 14.1], [-4.261, 3.901, 14.384], [-4.04, 7.274, 15.644], [2.022, 6.406, 14.82], [-0.568, 9.468, 15.994], [-7.87, 3.513, 15.303], [-1.342, 3.154, 16.23], [-0.796, 6.298, 17.735], [-3.629, 9.898, 17.919], [2.434, 8.824, 17.794], [-4.589, 3.976, 17.86], [-6.912, 7.443, 17.839], [2.142, 5.998, 19.816], [-0.552, 9.438, 19.757], [-7.534, 4.442, 19.563], [-1.706, 3.234, 20.162], [-3.683, 6.852, 19.712]]}}], "notes_on_the_results": {"notes": ["in cells 1, 2 and 3 the two interfaces together are rich in the semiconductor's anions, as the search could choose among a face's endings and add atoms; a real contact with fewer to draw on could have another barrier", "at electron barriers under 0.11 eV the Fermi level is inside r²SCAN's own conduction band, whose electrons may hold the barrier up", "in all of its cells the two crystals have mixed, so the interface isn't abrupt: the barrier there is that of the mixed layer found, and not of the contact's own crystal and face, and the interface energy includes the heat of that reaction, as far as this thin cell and short search let it go", "the search could add or remove atoms at the chemical potentials given, as if from a reservoir, and the interface energy includes what that gained; had the two crystals been their only source, with pure elements left over, the same cells would give −0.51 J/m², or less if those elements reacted in turn"]}, "run_times": ["structure search with the learned potential PET-MAD, 3 runs (47 to 122 atoms): 355 to 648 s each on 16 vCPUs (AMD EPYC).", "r²SCAN relaxation in our DFT code, 3 runs (47 to 122 atoms): 47 to 229 s each on 16 vCPUs (AMD EPYC).", "r²SCAN single point in our DFT code (47 atoms): 58 s on 16 vCPUs (AMD EPYC).", "r²SCAN single point in our DFT code, 2 runs (98 to 122 atoms): 93 to 229 s each on 16 vCPUs (AMD EPYC)."]}